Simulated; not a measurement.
{"formula": "Bi2O3", "space_group": "P1", "property": "Bader charges", "method": {"name": "r²SCAN, with Bader's analysis of the density", "program": "our DFT code", "known_error": "In our tests on over 100 crystals, our DFT code's and VASP's mean charges of an element differed by 0.01 e in the median, and by about 0.3 e at most, in perchlorates, where our DFT code's match a calculation with all the electrons."}, "notes": ["Sites are numbered by element in the order of the structure's list, and are given only where an element's atoms differ by 0.05 e or more.", "A Bader charge is not an oxidation state: in a salt it's usually smaller, and in an alloy it also counts how the atoms share the space.", "Our own script averages the atoms' charges, and gives any maximum of the density on a bond between two like atoms of a non-metal or metalloid to those atoms.", "The values leave out spin–orbit coupling.", "The remaining notes are on the crystal's structure and ground state.", "With spin–orbit coupling a gap in r²SCAN is usually too narrow, so it needn't be nearer the real one than the gap without."], "values": {"mean_charges_e": {"Bi": 1.87, "O": -1.25}, "charges_of_unlike_sites_e": {"Bi1": 1.82, "Bi2": 1.87, "Bi3": 1.88, "Bi4": 1.93, "Bi5": 1.83, "Bi6": 1.86, "Bi7": 1.92, "Bi8": 1.87, "O1": -1.21, "O2": -1.25, "O3": -1.27, "O4": -1.26, "O5": -1.25, "O6": -1.25, "O7": -1.27, "O8": -1.25, "O9": -1.27, "O10": -1.26, "O11": -1.22, "O12": -1.21}, "mean_basin_volumes_Å3": {"Bi": 20.9, "O": 15.0}}, "structure": {"cell": {"a": 7.165, "b": 7.525, "c": 7.551, "alpha": 65.29, "beta": 89.68, "gamma": 71.59}, "sites": [["Bi", "1a", 0, 0, 0], ["Bi", "1a", -0.0019, 0.0253, 0.4974], ["Bi", "1a", 0.0115, 0.4973, 0.0149], ["Bi", "1a", 0.4852, 0.071, 0.212], ["Bi", "1a", 0.4893, 0.5371, 0.2527], ["Bi", "1a", 0.508, 0.9629, 0.7913], ["Bi", "1a", 0.5071, 0.5053, 0.7487], ["Bi", "1a", 0.9965, 0.5371, 0.5259], ["O", "1a", 0.0101, 0.8626, 0.3144], ["O", "1a", 0.1405, 0.1905, 0.2673], ["O", "1a", 0.315, 0.8305, 0.6729], ["O", "1a", 0.3257, 0.4241, 0.593], ["O", "1a", 0.3335, 0.9748, 0.0143], ["O", "1a", 0.3386, 0.3949, 0.0014], ["O", "1a", 0.6512, 0.6066, 0.4304], ["O", "1a", 0.6522, 0.6433, 0.0012], ["O", "1a", 0.6726, 0.0823, 0.9727], ["O", "1a", 0.6757, 0.227, 0.3258], ["O", "1a", 0.9298, 0.7175, 0.6805], ["O", "1a", 0.9528, 0.3237, 0.8712]], "relaxed_in": "r²SCAN", "starting_structure": "a calculated one from the Alexandria database"}, "ground_state": {"method": "r²SCAN", "program": "our DFT code", "energy_above_hull_meV_per_atom": 51, "magnetic_order": "none"}, "notes_on_the_results": {"notes": ["The remaining notes are on the crystal's structure and ground state.", "The crystal lies 51 meV per atom above another structure of this formula, a measured one (COD 1526458) in space group P2_1/c.", "Without spin–orbit coupling, a wide gap in r²SCAN of an oxide of Bi is typically within about 10% of the measured edge of absorption."]}, "run_times": {"this_property": ["Our DFT code, r²SCAN single point with Bader charges (20 atoms, 120 k-points): 28 s on 16 vCPUs (AMD EPYC)."]}}